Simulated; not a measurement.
{"material": "amorphous Ti₈₈Hf₁₂ oxide", "family": "optical oxide films and glasses", "design": {"base": "Ti", "second": "Hf", "second_percent": 12, "third": null, "third_percent": 0, "fourth": null, "fourth_percent": 0}, "nominal_atomic_percent": {"Hf": 4.0, "O": 66.67, "Ti": 29.33}, "method": "One cell of this glass, which learned potentials quenched from the melt and DFT then relaxed. One cell's values scatter about the glass's. Springs kept the hot anions from pairing. So fast a quench leaves more disorder than a real glass has, and the composition may really crystallise or unmix. VASP then calculated the cells in r²SCAN+rVV10 at one k-point, without spin. A cell counts as relaxed if no force is over 0.15 eV/Å. A learned potential proposes how the ions follow a strain or a field, and directions in which it slides are pinned. That can leave one cell's modulus a fifth too high. The moduli are Voigt's averages, an upper bound. Neighbours are counted within 1.32 times the cation's usual distance to its three nearest anions, and their means are over the cations. The mean bond length averages each kind of bond's median. The formation energy is from the elements' crystals and molecules, whose runs had their own cutoff and k-meshes, with no correction. The electrons' responses are plain r²SCAN's. The spectrum is of independent electrons on a finer mesh, with the empty bands raised by HSE06's shift. Tauc's line is fitted where α is 30,000 to 200,000 per cm, and no gap is given where it ends well below the cells' lowest transitions. The index is at 633 nm, from ε∞ in a finite field, with that spectrum's dispersion.", "check_against_measurements": {"summary": "Against measurements on dense films and bulk glasses of oxides and oxynitrides, this method's mean error, and its root-mean-square error in a change, were: density 1% low and 5% (45 cases); Young's modulus 18% low and 21% (29 cases); index 1% high and 3% (34 cases); dielectric constant κ 3% low and 37% (76 cases); Tauc gap 13% low and 23% (31 cases, and 1 with no value). Over amorphous materials of all sorts, they were 1% high and 2% for 50 bond lengths, and 1% high and 13% for 53 coordination numbers. No formation energy or thermal conductivity was compared.", "properties": {"density": {"bar": "met", "least_change_taken_as_resolved": "12%"}, "Young's modulus": {"bar": "missed, with an error in a change of 21% (23% among films), against a bar of 11% and 64% for predicting no change", "least_change_taken_as_resolved": "26%"}, "refractive index": {"bar": "missed, with an error in a change of 4.1% among films, against a bar of 3.5% and 19% for predicting no change", "least_change_taken_as_resolved": "7%"}, "dielectric constant κ": {"bar": "missed, with an error in a change of 37% (45% among films), against a bar of 15% and 90% for predicting no change", "least_change_taken_as_resolved": "57%"}, "Tauc gap": {"bar": "missed, with an error in a change of 23%, against a bar of 9% and 39% for predicting no change", "least_change_taken_as_resolved": "26%"}, "mean bond length": {"bar": "missed, with an error in a change of 2.7% among films, against a bar of 2% and 22% for predicting no change", "least_change_taken_as_resolved": "4%"}, "mean coordination number": {"bar": "missed, with an error in a change of 13% (15% among films), against a bar of 10% and 69% for predicting no change", "least_change_taken_as_resolved": "17%"}}}, "atoms_in_the_cell": {"Hf": 4, "O": 66, "Ti": 29}, "density_g_per_cm3": 4.653, "youngs_modulus_gpa": 129.249, "mean_coordination": 5.848, "mean_bond_length_angstrom": 1.963, "formation_energy_ev_per_atom": -3.345, "static_dielectric_constant": 29.936, "refractive_index": 2.41, "tauc_gap_ev": 3.988, "bulk_modulus_gpa": 92.628, "shear_modulus_gpa": 50.988, "electronic_dielectric_constant": 5.463, "hse06_gap_between_levels_at_gamma_ev": 4.058, "failures": [], "structure_from_the_learned_potential": {"cubic_cell_side_angstrom": 10.411, "positions_angstrom": {"Hf": [[9.472, 8.918, 2.65], [7.135, 7.961, 5.485], [10.34, 7.394, 5.206], [9.42, 5.967, 7.992]], "O": [[0.521, 1.407, 1.615], [6.082, 7.012, 1.309], [1.956, 6.802, 5.337], [4.156, 1.037, 4.83], [0.708, 1.607, 8.298], [7.428, 5.673, 8.261], [6.354, 5.992, 5.738], [2.626, 9.922, 7.911], [1.867, 3.712, 6.622], [1.28, 0.637, 6.151], [5.801, 8.039, 7.105], [3.59, 5.111, 10.251], [9.188, 1.544, 6.015], [1.692, 1.23, 3.708], [9.071, 5.262, 10.088], [5.489, 4.087, 7.122], [10.376, 2.818, 4.4], [9.671, 3.795, 7.834], [7.44, 2.372, 0.728], [6.058, 2.721, 3.812], [4.867, 2.646, 9.533], [0.872, 8.437, 6.811], [3.467, 6.48, 2.745], [8.763, 7.441, 6.604], [9.02, 0.44, 3.415], [8.196, 5.121, 2.185], [2.589, 0.491, 0.374], [0.679, 9.864, 9.626], [7.476, 2.427, 8.36], [0.308, 7.036, 3.128], [10.094, 7.538, 9.057], [9.11, 7.619, 1.062], [4.074, 0.726, 2.469], [7.915, 3.956, 5.315], [8.485, 7.775, 4.019], [1.734, 4.613, 3.979], [7.493, 8.292, 9.534], [5.066, 3.27, 1.735], [6.695, 4.54, 0.169], [9.629, 2.334, 10.245], [3.877, 1.766, 7.334], [4.645, 9.419, 9.837], [0.944, 9.197, 1.904], [7.516, 9.968, 5.727], [2.735, 7.593, 8.578], [10.109, 5.436, 5.994], [1.12, 5.354, 8.694], [8.164, 2.523, 2.951], [0.061, 4.055, 1.827], [6.313, 0.108, 3.472], [1.195, 6.179, 0.965], [2.791, 2.985, 2.083], [3.788, 6.123, 6.728], [4.079, 3.86, 4.788], [8.804, 10.151, 0.987], [3.662, 9.179, 5.693], [5.556, 8.116, 4.028], [6.008, 5.118, 3.421], [2.024, 2.973, 9.874], [5.41, 6.783, 9.197], [6.258, 0.217, 8.128], [6.534, 1.866, 6.064], [9.098, 10.06, 8.117], [0.154, 9.349, 4.495], [2.745, 7.928, 0.543], [3.041, 9.052, 3.066]], "Ti": [[3.772, 3.406, 0.341], [1.976, 7.456, 2.257], [6.922, 3.744, 2.172], [7.835, 0.722, 7.136], [2.736, 7.838, 6.689], [8.948, 1.513, 1.52], [9.689, 5.726, 1.409], [4.218, 2.427, 3.259], [0.983, 1.4, 10.164], [5.517, 2.306, 7.878], [5.264, 6.679, 2.854], [6.049, 4.133, 5.232], [9.252, 8.811, 9.924], [2.887, 9.289, 9.701], [9.537, 3.635, 5.833], [3.125, 0.52, 6.32], [2.176, 0.188, 2.226], [2.264, 6.294, 9.883], [5.584, 6.007, 7.47], [5.963, 8.909, 8.732], [7.31, 1.248, 4.33], [1.113, 3.518, 8.231], [0.086, 0.816, 4.688], [2.686, 4.913, 5.458], [0.551, 10.119, 7.738], [8.138, 3.403, 9.719], [4.538, 9.832, 3.895], [6.884, 6.307, 10.193], [1.116, 3.244, 2.943]]}}, "structure_relaxed_by_dft": {"cubic_cell_side_angstrom": 10.407, "positions_angstrom": {"Hf": [[9.474, 8.92, 2.655], [7.139, 7.96, 5.484], [10.336, 7.39, 5.201], [9.426, 5.966, 7.989]], "O": [[0.519, 1.409, 1.615], [6.092, 7.019, 1.311], [1.953, 6.782, 5.329], [4.108, 1.048, 4.824], [0.682, 1.601, 8.297], [7.425, 5.661, 8.257], [6.359, 6.008, 5.728], [2.604, 9.957, 7.94], [1.866, 3.7, 6.606], [1.254, 0.627, 6.16], [5.817, 8.033, 7.117], [3.568, 5.105, 10.26], [9.145, 1.545, 5.99], [1.665, 1.22, 3.714], [9.077, 5.259, 10.077], [5.492, 4.096, 7.106], [10.372, 2.82, 4.413], [9.655, 3.793, 7.835], [7.436, 2.375, 0.722], [6.057, 2.737, 3.8], [4.872, 2.68, 9.51], [0.885, 8.42, 6.801], [3.459, 6.468, 2.777], [8.763, 7.429, 6.601], [9.014, 0.447, 3.415], [8.194, 5.125, 2.18], [2.582, 0.489, 0.37], [0.659, 9.859, 9.639], [7.478, 2.417, 8.351], [0.311, 7.029, 3.126], [10.116, 7.534, 9.049], [9.138, 7.622, 1.063], [4.073, 0.726, 2.474], [7.886, 3.92, 5.301], [8.484, 7.783, 4.017], [1.734, 4.588, 3.964], [7.508, 8.263, 9.533], [5.05, 3.293, 1.734], [6.704, 4.539, 0.174], [9.624, 2.345, 10.245], [3.895, 1.765, 7.322], [4.647, 9.405, 9.84], [0.952, 9.193, 1.91], [7.526, 9.954, 5.751], [2.733, 7.602, 8.567], [10.101, 5.423, 5.984], [1.119, 5.34, 8.674], [8.175, 2.536, 2.947], [0.071, 4.055, 1.815], [6.301, 0.133, 3.519], [1.181, 6.195, 0.951], [2.782, 2.943, 2.082], [3.797, 6.124, 6.709], [4.085, 3.872, 4.774], [8.803, 10.144, 0.987], [3.663, 9.181, 5.714], [5.55, 8.111, 4.04], [6.007, 5.139, 3.423], [2.024, 2.959, 9.851], [5.402, 6.773, 9.193], [6.27, 0.204, 8.139], [6.496, 1.837, 6.065], [9.101, 10.042, 8.101], [0.157, 9.341, 4.49], [2.756, 7.904, 0.544], [3.046, 9.05, 3.067]], "Ti": [[3.771, 3.392, 0.331], [1.983, 7.457, 2.257], [6.925, 3.743, 2.148], [7.835, 0.703, 7.156], [2.756, 7.814, 6.679], [8.936, 1.507, 1.522], [9.698, 5.723, 1.413], [4.226, 2.437, 3.263], [0.97, 1.401, 10.155], [5.535, 2.33, 7.843], [5.257, 6.692, 2.858], [6.035, 4.173, 5.198], [9.274, 8.799, 9.931], [2.894, 9.279, 9.705], [9.514, 3.63, 5.833], [3.109, 0.529, 6.327], [2.176, 0.201, 2.22], [2.252, 6.289, 9.866], [5.6, 6.004, 7.472], [5.978, 8.9, 8.742], [7.316, 1.279, 4.359], [1.114, 3.505, 8.214], [0.072, 0.812, 4.688], [2.677, 4.918, 5.443], [0.559, 10.092, 7.735], [8.149, 3.417, 9.7], [4.532, 9.835, 3.905], [6.874, 6.31, 10.2], [1.107, 3.222, 2.94]]}}, "run_times": ["melt and quench on the learned potential PET-MAD-S 1.6, 6 runs (99 atoms): 3,578 to 5,046 s each on 4 vCPUs (Intel Xeon).", "r²SCAN+rVV10 relaxation in VASP, 6 runs (99 atoms): 529 to 4,996 s each on 16 vCPUs (AMD EPYC, Intel Xeon).", "r²SCAN response to a field in VASP, 4 runs (99 atoms): 1,376 to 2,299 s each on 16 vCPUs (AMD EPYC).", "r²SCAN+rVV10 force constants in VASP, 4 runs (99 atoms): 651 to 1,149 s each on 16 vCPUs (AMD EPYC, Intel Xeon).", "r²SCAN+rVV10 elastic constants in VASP, 6 runs (99 atoms): 952 to 1,590 s each on 16 vCPUs (AMD EPYC, Intel Xeon).", "HSE06 levels in VASP, 4 runs (99 atoms): 233 to 337 s each on 16 vCPUs (AMD EPYC, Intel Xeon).", "r²SCAN optical spectrum in VASP, 4 runs (99 atoms): 618 to 949 s each on 16 vCPUs (AMD EPYC, Intel Xeon)."]}